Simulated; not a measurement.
{"formula": "FeNi5Zn4", "space_group": "P4/mmm", "property": "magnetic moments under pressure", "method": {"name": "r²SCAN, from cells of slightly less and more volume with the shape and atoms relaxed, at 0 K", "program": "dft", "known_error": "In our tests of r²SCAN on three strongly magnetic metals, the net moment's fall with pressure was within 12% of the measured one in two of them, but three times too small in YFe₂, and in 29 crystals whose d ln m/d ln V was 1 or more, another meta-GGA found no magnetic order in half, and typically differed by a factor of two in the rest."}, "notes": ["The remaining notes are on the crystal's structure and ground state.", "r²SCAN puts the magnetic metals Cr, Fe and Co too low in energy beside many of their compounds, so one that has been made can seem unstable, most of all where that element is among its competing phases.", "r²SCAN can give a metal moments that are too large, or that the real one lacks, and can choose the wrong order."], "caution": "The crystal's structure or ground state is in some doubt; see the notes after the results.", "structure": {"cell": {"a": 2.68, "c": 16.084}, "sites": [["Fe", "1a", 0, 0, 0], ["Ni", "1d", 0.5, 0.5, 0.5], ["Ni", "2h", 0.5, 0.5, 0.0971], ["Ni", "2h", 0.5, 0.5, 0.3001], ["Zn", "2g", 0, 0, 0.2003], ["Zn", "2g", 0, 0, 0.4002]], "relaxed_in": "r²SCAN", "starting_structure": "a calculated one from the Alexandria database"}, "values": {"log_moment_slope_with_log_volume": 0.78, "hydrostatic_bulk_modulus_GPa": 169}, "ground_state": {"method": "r²SCAN", "program": "dft", "energy_above_hull_meV_per_atom": 14, "magnetic_order": "ferromagnetic", "kind_of_order_is_decided_in_this_method": false}, "notes_on_the_results": {"notes": ["With 2% less and more volume (steps of 0.02 in ln V), and the shape and atoms relaxed, in the same magnetic order, the pressure changes by +3.52 and −3.23 GPa, which is a bulk modulus of 169 GPa. Each 1% of volume changes a by 0.39% and c by 0.23%.", "The integral of the spin density's size, which is 0.50 μB per atom, changes by −1.64% when squeezed and by +1.46% when stretched, so d ln m/d ln V is 0.78. The net moment changes by −0.053 and +0.043 μB per formula unit.", "The remaining notes are on the crystal's structure and ground state.", "The magnetic order is undecided, since the lowest states are too close to rank with confidence."]}, "run_times": {"this_property": ["r²SCAN relaxation in a fixed cell, 5 runs (10 atoms, 784 k-points, spin-polarised): from 11 s (1 step) to 29 s (3 steps) on 16 vCPUs, summing to 1.9 min."]}}